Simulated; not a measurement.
{"formula": "La3AlSe6", "space_group": "Cmc2_1", "property": "band gap under pressure", "method": {"name": "r²SCAN+rVV10, from cells of slightly less and more volume with the shape and atoms relaxed, at 0 K", "program": "dft", "known_error": "In our tests of r²SCAN on nine mostly stiff crystals without moments, the gap's dE/d ln V was on average 1.0 eV from the measured one and its dE/dP 7 meV per GPa, though a soft crystal's error per GPa can be many times that."}, "notes": ["The remaining notes are on the crystal's structure and ground state.", "The gap in r²SCAN+rVV10 is typically 20 to 30% too narrow, by our tests."], "caution": "Some of these results are doubtful; see the notes after them.", "structure": {"cell": {"a": 11.627, "b": 14.387, "c": 6.975}, "sites": [["La", "4a", 0, 0.1023, 0], ["La", "8b", 0.1838, 0.3998, 0.0842], ["Al", "4a", 0, 0.3016, 0.6285], ["Se", "4a", 0, 0.2821, 0.2888], ["Se", "4a", 0, 0.4577, 0.7604], ["Se", "8b", 0.1613, 0.0272, 0.2925], ["Se", "8b", 0.163, 0.2379, 0.79]], "relaxed_in": "r²SCAN+rVV10", "starting_structure": "a calculated one from the Alexandria database"}, "values": {"gap_slope_with_pressure_meV_per_GPa": -18.3, "gap_slope_with_log_volume_eV": 0.98, "least_direct_gap_slope_with_log_volume_eV": 0.98, "hydrostatic_bulk_modulus_GPa": 53.5}, "ground_state": {"method": "r²SCAN+rVV10", "program": "dft", "energy_above_hull_meV_per_atom": 24, "band_gap_eV": 2.17, "magnetic_order": "none"}, "notes_on_the_results": {"notes": ["With 2% less and more volume (steps of 0.02 in ln V), and the shape and atoms relaxed, the pressure changes by +1.11 and −1.03 GPa, which is a bulk modulus of 53.5 GPa. Each 1% of volume changes a by 0.29%, b by 0.41% and c by 0.30%.", "The r²SCAN+rVV10 gap changes by −19 meV when squeezed and by +21 meV when stretched, so dE/d ln V is 0.98 eV and dE/dP is −18.3 meV per GPa.", "The gap stays direct, so the least direct gap has nearly the same slope.", "A slope of under 1 eV in the volume is within the method's error, so even its sign is unsure."]}, "run_times": {"this_property": ["r²SCAN+rVV10 relaxation in a fixed cell, 6 runs (20 atoms, 64 k-points): from 28 s to 55 s (both of those: 4 steps) on 16 vCPUs (AMD EPYC), summing to 4.0 min.", "r²SCAN+rVV10 single point with band energies, 3 runs (20 atoms, 16 k-points): from 17 s (bands at 24 k-points) to 22 s (bands at 30 k-points) on 16 vCPUs (AMD EPYC), summing to 58 s.", "Together these used 79 vCPU-minutes."]}}